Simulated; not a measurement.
{"material": "HfGe on diamond(111)", "family": "contacts to diamond", "design": {"semiconductor": "diamond", "face": "(111)", "contact": "HfGe", "termination": null}, "name": "HfGe on diamond(111)", "semiconductor": "diamond", "semiconductor_face": "(111)", "contact": "HfGe", "contact_structure": "FeB type", "contact_space_group": "Pnma", "spin": "none, so any magnetic order is left out", "terminating_element": null, "segregated_element": null, "method": "Periodic cells of alternating semiconductor and contact, each with two interfaces and its own orientation of the contact, which takes the strain. The learned potential PET-MAD chose each cell's endings and arrangement. Our DFT code then relaxed all but the semiconductor's middle in r²SCAN (PAW, 480 eV). A barrier joins r²SCAN's Fermi level to the bulk's HSE06 band edges through the electrostatic potential in that middle, with spin–orbit coupling in the valence edge. It and the interface energy are means of the cell's two interfaces. The interface energy is against the bulk semiconductor and the strained contact, whose strain energy is the learned potential's, at the chemical potentials given, which are in the middle of any range that is left free, and against the pure element for any added atoms. That with no reservoir has each cell at the potentials that favour it least, of those that the two crystals allow. A relaxation has settled once its forces are under 0.12 eV/Å and the next step promises under 0.03 eV, or once they are under 0.35 eV/Å and two steps have gained under 0.03 eV.", "check_against_measurements": {"summary": "This method failed its comparison with measurements on such contacts. Against published hole barriers of 38 contacts on bare or terminated diamond, it was 0.62 eV off (root mean square), and 0.31 eV too high on average. The difference between two contacts or terminations was 0.66 eV off, which ties with the 0.67 eV of predicting none. Compounds and interface energies are unchecked. That comparison came before terminated faces were made to keep their order, and a rerun of most of those cases was no better. The calculated gap is 5.30 eV, against a measured 5.47 (as quoted by Baumann and Nemanich, Journal of Applied Physics 83, 2072, 1998). So these values are this method's, and aren't known to be a real contact's.", "properties": {}}, "notes": ["with one cell, the barrier is that of the arrangement found, and another search could give a different one", "every interface is clean and at 0 K; the search lets the outer 3 to 4 Å of each crystal mix, which for a reactive metal can take up most or all of the contact, as that may be only 11 Å thick", "the search is short and can miss the lowest arrangement, and the barriers have no image lowering or band bending", "the k-mesh is shifted to leave out the zone's centre, so states at a band's very edge aren't sampled; a negative barrier means that the Fermi level lies in the band, and its size is rough", "VASP supplied the band edges' small steps from the k-mesh to the true extrema, and the spin–orbit shift"], "electron_barrier_eV": 4.03, "hole_barrier_eV": 1.27, "hse06_band_gap_eV": 5.3, "interface_energy_J_per_m2": 3.16, "interface_energy_with_no_reservoir_J_per_m2": 3.38, "values_are": "means over the cells", "cells_without_a_result": 0, "barrier_standard_error_eV": 0.14, "barrier_standard_error_is": "from the 0.14 eV by which such a contact's cells usually scatter", "chemical_potentials_against_the_elements_eV": {"C": 0.0, "Hf": -0.69, "Ge": -0.69}, "cells": [{"contact_face": "(001)", "contact_strains_percent": [-3.4, -6.1], "area_angstrom2": 49.4, "formula": "C163Ge22Hf24", "electron_barrier_eV": 4.03, "hole_barrier_eV": 1.27, "interface_energy_J_per_m2": 3.16, "rough_electron_barriers_at_the_semiconductors_upper_and_lower_faces_from_the_field_in_its_middle_eV": [3.96, 4.09], "k_mesh": [4, 4, 1], "largest_force_eV_per_angstrom": 0.115, "relaxation_settled": true, "thickest_mixed_layer_angstrom": 0.7, "contact_atoms": 46, "contact_atoms_over_3.6_angstrom_from_the_semiconductors": 29, "structure_from_the_learned_potential": {"lattice_angstrom": [[7.553, 0.0, 0.0], [-3.777, 6.541, 0.0], [1.884, 0.14, 35.82]], "species": ["Ge", "Ge", "Hf", "Hf", "Ge", "Ge", "C", "Hf", "Hf", "Hf", "Hf", "Ge", "C", "C", "C", "C", "C", "C", "C", "C", "C", "C", "C", "C", "C", "C", "C", "C", "C", "C", "C", "C", "C", "C", "C", "C", "C", "C", "C", "C", "C", "C", "C", "C", "C", "C", "C", "C", "C", "C", "C", "C", "C", "C", "C", "C", "C", "C", "C", "C", "C", "C", "C", "C", "C", "C", "C", "C", "C", "C", "C", "C", "C", "C", "C", "C", "C", "C", "C", "C", "C", "C", "C", "C", "C", "C", "C", "C", "C", "C", "C", "C", "C", "C", "C", "C", "C", "C", "C", "C", "C", "C", "C", "C", "C", "C", "C", "C", "C", "C", "C", "C", "C", "C", "C", "C", "C", "C", "C", "C", "C", "C", "C", "C", "C", "C", "C", "C", "C", "C", "C", "C", "C", "C", "C", "C", "C", "C", "C", "C", "C", "C", "C", "C", "C", "C", "C", "C", "C", "C", "C", "C", "C", "C", "C", "C", "C", "C", "C", "C", "C", "C", "C", "C", "C", "C", "C", "C", "C", "C", "C", "C", "C", "C", "Hf", "Hf", "Ge", "Hf", "Hf", "Ge", "Ge", "Hf", "Hf", "Ge", "Ge", "Ge", "Ge", "Hf", "Hf", "Hf", "Hf", "Ge", "Ge", "Ge", "Ge", "Hf", "Hf", "Hf", "Hf", "Ge", "Ge", "Ge", "Ge", "Hf", "Hf", "Hf", "Hf", "Ge", "Ge"], "cartesian_positions_angstrom": [[1.873, 0.634, -13.232], [5.697, 0.631, -13.23], [0.005, 5.321, -13.141], [3.787, 5.235, -13.047], [0.002, 1.572, -11.56], [3.772, 2.427, -11.538], [0.001, 5.193, -11.008], [5.267, 0.241, -10.436], [2.285, 0.239, -10.436], [-1.458, 3.645, -10.384], [1.458, 3.646, -10.381], [3.776, 5.115, -10.397], [-0.001, 2.936, -8.527], [3.776, 0.706, -8.529], [6.298, 0.718, -8.473], [1.255, 0.719, -8.477], [5.042, 2.922, -8.467], [2.51, 2.923, -8.463], [1.289, 5.108, -8.463], [-1.289, 5.11, -8.468], [3.775, 5.097, -8.396], [-0.0, 1.456, -8.049], [5.036, 1.456, -8.024], [2.518, 1.457, -8.023], [0.0, 5.81, -7.999], [1.258, 3.649, -7.984], [-1.259, 3.651, -7.987], [3.777, 3.626, -7.983], [2.519, 5.832, -7.936], [-2.519, 5.831, -7.938], [0.003, 1.458, -6.435], [2.527, 1.456, -6.423], [5.026, 1.452, -6.425], [3.782, 3.628, -6.412], [-0.003, 5.816, -6.418], [1.256, 3.645, -6.409], [-1.263, 3.639, -6.412], [2.519, 5.816, -6.393], [-2.517, 5.814, -6.392], [6.294, 2.18, -5.925], [1.26, 2.186, -5.925], [2.52, 0.006, -5.908], [3.779, 2.179, -5.902], [-0.006, 4.365, -5.914], [5.033, 4.361, -5.894], [5.032, 0.002, -5.914], [7.554, 0.001, -5.897], [2.525, 4.359, -5.905], [-1.25, 6.539, -4.364], [-1.253, 2.174, -4.369], [0.006, 4.365, -4.367], [1.262, 2.174, -4.37], [5.039, 4.358, -4.354], [0.004, 0.008, -4.355], [2.518, 4.356, -4.362], [3.779, 2.177, -4.354], [1.261, 6.536, -4.371], [5.043, 2.903, -3.853], [3.778, 5.088, -3.854], [6.292, 0.723, -3.851], [0.005, 2.909, -3.86], [-1.253, 5.086, -3.851], [1.268, 0.724, -3.852], [2.516, 2.904, -3.851], [1.262, 5.086, -3.847], [3.783, 0.72, -3.85], [5.036, 2.907, -2.313], [3.777, 5.088, -2.313], [6.294, 0.727, -2.313], [0.0, 2.907, -2.313], [-1.259, 5.088, -2.313], [1.259, 0.727, -2.313], [2.518, 2.907, -2.313], [1.259, 5.088, -2.313], [3.777, 0.727, -2.313], [-1.259, 3.634, -1.799], [-2.518, 5.814, -1.799], [0.0, 1.454, -1.799], [1.259, 3.634, -1.799], [0.0, 5.814, -1.799], [2.518, 1.454, -1.799], [3.777, 3.634, -1.799], [2.518, 5.814, -1.799], [5.036, 1.454, -1.799], [-1.259, 3.634, -0.257], [-2.518, 5.814, -0.257], [0.0, 1.454, -0.257], [1.259, 3.634, -0.257], [0.0, 5.814, -0.257], [2.518, 1.454, -0.257], [3.777, 3.634, -0.257], [2.518, 5.814, -0.257], [5.036, 1.454, -0.257], [0.0, 4.361, 0.257], [-1.259, 6.541, 0.257], [1.259, 2.18, 0.257], [2.518, 4.361, 0.257], [1.259, 6.541, 0.257], [3.777, 2.18, 0.257], [5.036, 4.361, 0.257], [0.0, 0.0, 0.257], [-1.259, 2.18, 0.257], [0.0, 4.361, 1.799], [-1.259, 6.541, 1.799], [1.259, 2.18, 1.799], [2.518, 4.361, 1.799], [1.259, 6.541, 1.799], [3.777, 2.18, 1.799], [5.036, 4.361, 1.799], [0.0, 0.0, 1.799], [-1.259, 2.18, 1.799], [1.259, 5.088, 2.313], [3.777, 0.727, 2.313], [2.518, 2.907, 2.313], [3.777, 5.088, 2.313], [6.294, 0.727, 2.313], [5.036, 2.907, 2.313], [-1.259, 5.088, 2.313], [1.259, 0.727, 2.313], [0.0, 2.907, 2.313], [1.264, 5.085, 3.854], [3.774, 0.727, 3.849], [2.512, 2.91, 3.851], [3.777, 5.093, 3.856], [6.291, 0.726, 3.851], [5.043, 2.905, 3.85], [-1.263, 5.092, 3.851], [1.264, 0.72, 3.854], [-0.003, 2.909, 3.852], [0.001, 1.449, 4.361], [2.52, 1.458, 4.367], [5.031, 1.452, 4.367], [3.779, 3.632, 4.354], [-1.258, 3.642, 4.367], [0.002, 5.812, 4.355], [2.516, 5.818, 4.373], [1.254, 3.635, 4.367], [-2.517, 5.812, 4.376], [5.032, 1.454, 5.908], [-1.264, 3.642, 5.91], [2.52, 1.456, 5.908], [-0.003, 1.448, 5.91], [1.266, 3.639, 5.906], [3.778, 3.63, 5.902], [-0.003, 5.819, 5.904], [2.51, 5.815, 5.926], [-2.514, 5.816, 5.926], [1.26, 2.183, 6.395], [5.029, 4.359, 6.43], [6.29, 2.182, 6.404], [2.524, 4.357, 6.423], [0.005, 4.365, 6.406], [3.777, 2.184, 6.418], [2.525, 0.01, 6.426], [5.024, 0.008, 6.428], [3.774, 6.532, 6.442], [1.265, 2.168, 7.942], [6.29, 2.168, 7.947], [5.032, 4.348, 7.998], [2.518, 4.348, 7.992], [0.004, 4.377, 7.973], [3.779, 2.187, 7.992], [2.521, 0.008, 8.012], [5.036, 0.008, 8.014], [3.776, 6.53, 8.047], [-0.0, 2.901, 8.4], [-1.254, 5.093, 8.467], [1.255, 5.096, 8.47], [1.251, 0.73, 8.468], [6.304, 0.731, 8.468], [2.504, 2.885, 8.499], [5.052, 2.885, 8.5], [3.778, 0.751, 8.532], [3.775, 5.053, 8.534], [-2.25, 4.368, 10.353], [2.26, 4.373, 10.351], [0.006, 2.73, 10.387], [2.242, 1.121, 10.436], [5.318, 1.124, 10.442], [0.005, 5.629, 11.602], [3.783, 6.2, 11.738], [3.783, 3.064, 12.857], [0.005, 3.143, 13.003], [5.687, 1.183, 13.221], [1.877, 1.183, 13.219], [-1.936, 4.603, 14.074], [1.949, 4.603, 14.074], [3.782, 6.415, 14.596], [0.004, 6.36, 14.512], [5.667, 2.087, 15.821], [1.893, 2.087, 15.817], [3.782, 3.933, 15.905], [0.003, 3.943, 15.908], [0.001, 0.668, 17.127], [3.784, 0.648, 17.078], [-1.888, 5.318, 17.23], [1.895, 5.32, 17.22], [3.784, 3.137, 18.572], [-0.001, 3.138, 18.578], [5.66, 1.249, 18.695], [1.901, 1.258, 18.668], [-1.888, 4.507, 19.91], [1.896, 4.521, 19.876], [3.792, 6.373, 19.969], [-0.01, 6.367, 19.963], [5.668, 2.08, 21.25], [1.892, 2.078, 21.209], [3.769, 3.806, 21.813], [0.016, 3.807, 21.805]]}, "structure_relaxed_in_r2scan": {"lattice_angstrom": [[7.553, 0.0, 0.0], [-3.777, 6.541, 0.0], [1.913, 0.065, 35.974]], "species": ["Ge", "Ge", "Hf", "Hf", "Ge", "Ge", "C", "Hf", "Hf", "Hf", "Hf", "Ge", "C", "C", "C", "C", "C", "C", "C", "C", "C", "C", "C", "C", "C", "C", "C", "C", "C", "C", "C", "C", "C", "C", "C", "C", "C", "C", "C", "C", "C", "C", "C", "C", "C", "C", "C", "C", "C", "C", "C", "C", "C", "C", "C", "C", "C", "C", "C", "C", "C", "C", "C", "C", "C", "C", "C", "C", "C", "C", "C", "C", "C", "C", "C", "C", "C", "C", "C", "C", "C", "C", "C", "C", "C", "C", "C", "C", "C", "C", "C", "C", "C", "C", "C", "C", "C", "C", "C", "C", "C", "C", "C", "C", "C", "C", "C", "C", "C", "C", "C", "C", "C", "C", "C", "C", "C", "C", "C", "C", "C", "C", "C", "C", "C", "C", "C", "C", "C", "C", "C", "C", "C", "C", "C", "C", "C", "C", "C", "C", "C", "C", "C", "C", "C", "C", "C", "C", "C", "C", "C", "C", "C", "C", "C", "C", "C", "C", "C", "C", "C", "C", "C", "C", "C", "C", "C", "C", "C", "C", "C", "C", "C", "C", "Hf", "Hf", "Ge", "Hf", "Hf", "Ge", "Ge", "Hf", "Hf", "Ge", "Ge", "Ge", "Ge", "Hf", "Hf", "Hf", "Hf", "Ge", "Ge", "Ge", "Ge", "Hf", "Hf", "Hf", "Hf", "Ge", "Ge", "Ge", "Ge", "Hf", "Hf", "Hf", "Hf", "Ge", "Ge"], "cartesian_positions_angstrom": [[1.922, 0.74, -13.267], [5.712, 0.724, -13.271], [0.044, 5.412, -13.168], [3.817, 5.299, -13.058], [0.012, 1.761, -11.784], [3.723, 2.615, -11.685], [0.001, 5.35, -11.026], [5.272, 0.414, -10.454], [2.3, 0.407, -10.433], [-1.474, 3.756, -10.401], [1.444, 3.741, -10.36], [3.768, 5.27, -10.386], [-0.008, 2.945, -8.522], [3.775, 0.729, -8.506], [6.304, 0.715, -8.475], [1.234, 0.709, -8.469], [5.032, 2.916, -8.493], [2.516, 2.916, -8.48], [1.275, 5.123, -8.443], [-1.292, 5.122, -8.456], [3.77, 5.095, -8.39], [-0.006, 1.47, -8.06], [5.036, 1.465, -8.023], [2.506, 1.462, -8.03], [-0.009, 5.824, -8.008], [1.253, 3.654, -7.995], [-1.267, 3.654, -7.993], [3.773, 3.63, -7.995], [2.519, 5.828, -7.936], [-2.532, 5.825, -7.934], [-0.004, 1.464, -6.445], [2.514, 1.452, -6.427], [5.028, 1.451, -6.429], [3.774, 3.632, -6.422], [-0.004, 5.82, -6.417], [1.256, 3.642, -6.414], [-1.263, 3.641, -6.416], [2.516, 5.82, -6.396], [-2.524, 5.819, -6.396], [6.29, 2.183, -5.93], [1.253, 2.185, -5.932], [2.514, 0.004, -5.911], [3.771, 2.178, -5.926], [-0.004, 4.367, -5.92], [5.03, 4.363, -5.908], [5.029, 0.004, -5.909], [7.549, 0.012, -5.906], [2.516, 4.363, -5.91], [-1.259, 6.544, -4.363], [-1.261, 2.181, -4.371], [-0.001, 4.363, -4.367], [1.257, 2.182, -4.371], [5.033, 4.36, -4.365], [-0.003, 0.007, -4.365], [2.516, 4.36, -4.366], [3.774, 2.179, -4.37], [1.256, 6.544, -4.363], [5.033, 2.908, -3.857], [3.774, 5.091, -3.855], [6.292, 0.73, -3.854], [-0.003, 2.91, -3.86], [-1.262, 5.088, -3.856], [1.256, 0.73, -3.856], [2.515, 2.909, -3.858], [1.258, 5.089, -3.856], [3.775, 0.73, -3.853], [5.036, 2.907, -2.313], [3.777, 5.088, -2.313], [6.294, 0.727, -2.313], [0.0, 2.907, -2.313], [-1.259, 5.088, -2.313], [1.259, 0.727, -2.313], [2.518, 2.907, -2.313], [1.259, 5.088, -2.313], [3.777, 0.727, -2.313], [-1.259, 3.634, -1.799], [-2.518, 5.814, -1.799], [0.0, 1.454, -1.799], [1.259, 3.634, -1.799], [0.0, 5.814, -1.799], [2.518, 1.454, -1.799], [3.777, 3.634, -1.799], [2.518, 5.814, -1.799], [5.036, 1.454, -1.799], [-1.259, 3.634, -0.257], [-2.518, 5.814, -0.257], [0.0, 1.454, -0.257], [1.259, 3.634, -0.257], [0.0, 5.814, -0.257], [2.518, 1.454, -0.257], [3.777, 3.634, -0.257], [2.518, 5.814, -0.257], [5.036, 1.454, -0.257], [0.0, 4.361, 0.257], [-1.259, 6.541, 0.257], [1.259, 2.18, 0.257], [2.518, 4.361, 0.257], [1.259, 6.541, 0.257], [3.777, 2.18, 0.257], [5.036, 4.361, 0.257], [0.0, 0.0, 0.257], [-1.259, 2.18, 0.257], [0.0, 4.361, 1.799], [-1.259, 6.541, 1.799], [1.259, 2.18, 1.799], [2.518, 4.361, 1.799], [1.259, 6.541, 1.799], [3.777, 2.18, 1.799], [5.036, 4.361, 1.799], [0.0, 0.0, 1.799], [-1.259, 2.18, 1.799], [1.259, 5.088, 2.313], [3.777, 0.727, 2.313], [2.518, 2.907, 2.313], [3.777, 5.088, 2.313], [6.294, 0.727, 2.313], [5.036, 2.907, 2.313], [-1.259, 5.088, 2.313], [1.259, 0.727, 2.313], [0.0, 2.907, 2.313], [1.258, 5.088, 3.856], [3.777, 0.726, 3.853], [2.516, 2.906, 3.856], [3.776, 5.086, 3.86], [6.293, 0.723, 3.855], [5.036, 2.906, 3.856], [-1.26, 5.087, 3.856], [1.258, 0.723, 3.854], [-0.001, 2.905, 3.856], [-0.001, 1.446, 4.364], [2.518, 1.451, 4.365], [5.034, 1.451, 4.364], [3.776, 3.633, 4.367], [-1.259, 3.636, 4.366], [-0.001, 5.816, 4.367], [2.516, 5.813, 4.373], [1.257, 3.636, 4.367], [-2.518, 5.813, 4.372], [5.034, 1.452, 5.908], [-1.256, 3.633, 5.91], [2.518, 1.452, 5.909], [-0.001, 1.444, 5.907], [1.256, 3.632, 5.912], [3.776, 3.628, 5.917], [-0.002, 5.818, 5.92], [2.516, 5.811, 5.93], [-2.521, 5.811, 5.928], [1.255, 2.176, 6.403], [5.038, 4.352, 6.416], [6.295, 2.177, 6.401], [2.515, 4.352, 6.418], [-0.0, 4.367, 6.424], [3.776, 2.177, 6.418], [2.518, 0.005, 6.424], [5.029, 0.005, 6.423], [3.775, 6.53, 6.442], [1.251, 2.171, 7.947], [6.301, 2.171, 7.943], [5.034, 4.339, 7.985], [2.519, 4.339, 7.989], [-0.001, 4.373, 8.003], [3.776, 2.176, 7.99], [2.511, 0.001, 8.012], [5.043, -0.002, 8.016], [3.779, 6.522, 8.047], [-0.002, 2.905, 8.415], [-1.262, 5.099, 8.474], [1.262, 5.096, 8.477], [1.24, 0.735, 8.468], [6.315, 0.734, 8.463], [2.504, 2.866, 8.473], [5.049, 2.865, 8.471], [3.775, 0.742, 8.508], [3.776, 5.044, 8.51], [-2.272, 4.259, 10.331], [2.277, 4.255, 10.349], [-0.009, 2.654, 10.411], [2.246, 1.012, 10.437], [5.291, 0.995, 10.415], [0.005, 5.449, 11.534], [3.782, 6.111, 11.674], [3.763, 3.11, 13.044], [-0.006, 3.118, 13.053], [5.654, 1.235, 13.22], [1.896, 1.228, 13.229], [-1.905, 4.715, 13.972], [1.902, 4.685, 14.059], [3.763, 6.483, 14.588], [-0.003, 6.46, 14.54], [5.691, 2.168, 15.837], [1.919, 2.156, 15.852], [3.798, 4.013, 15.896], [0.015, 4.024, 15.907], [0.018, 0.723, 17.134], [3.807, 0.708, 17.114], [-1.872, 5.368, 17.261], [1.913, 5.368, 17.262], [3.8, 3.221, 18.61], [0.028, 3.22, 18.617], [5.683, 1.336, 18.758], [1.922, 1.331, 18.736], [-1.857, 4.561, 19.964], [1.913, 4.588, 19.938], [3.819, 6.438, 20.017], [0.0, 6.437, 20.042], [5.723, 2.105, 21.332], [1.95, 2.107, 21.3], [3.826, 3.91, 21.728], [0.07, 3.89, 21.781]]}}], "notes_on_the_results": {"notes": ["the search could add or remove atoms at the chemical potentials given, as if from a reservoir, and the interface energy includes what that gained; had the two crystals been their only source, with pure elements left over, the same cells would give 3.38 J/m², or less if those elements reacted in turn"]}, "run_times": ["structure search with the learned potential PET-MAD (209 atoms): 1,523 s on 16 vCPUs (AMD EPYC).", "r²SCAN relaxation in our DFT code (209 atoms): 738 s on 16 vCPUs (Intel Xeon).", "r²SCAN single point in our DFT code (209 atoms): 1,103 s on 16 vCPUs (Intel Xeon)."]}